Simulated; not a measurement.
{"formula": "Rb7EuFe6O2(PO4)8", "space_group": "P-1", "property": "electric field gradients and quadrupole couplings", "method": {"name": "r²SCAN+U (U = 2.5 eV on Fe)", "program": "dft", "known_error": "In our tests on 74 crystals, none a known magnet or with a U, 83 quadrupole couplings lay typically 10% from the measured ones, but small ones can be far off, and in four salts with nearly degenerate d orbitals Fe's Mössbauer splittings were mostly 1.6 to 3 times too large."}, "notes": ["The gradients are for atoms at rest. Vzz is the tensor's principal value of largest size. A coupling is the size of eQVzz/h, for the isotope's tabulated quadrupole moment Q (Stone, IAEA, INDC(NDS)-0833, 2021). A site's number counts its element's sites in the structure's order.", "Spin–orbit coupling is left out, which can move the gradients at and beside Eu. In our tests it moved some heavy elements' by next to nothing, and Bi's in Bi₂Se₃ by over half.", "The gradients are those of the magnetic state, whose order, uneven filling of the orbitals or slight distortion can give a site a gradient or an asymmetry that the structure's symmetry forbids. Where it makes a site's atoms differ, the largest is given. An NQR line leaves out the hyperfine field of that order, which would split it.", "The remaining notes are on the crystal's structure and ground state.", "r²SCAN puts Eu's filled 4f levels too high, which narrows the gap of a compound of divalent Eu or closes it, and its volume can be 5% too small. It also binds trivalent Eu too weakly, by about 0.6 eV for each Eu atom beyond its usual error, in our test against measurement.", "Beside the open 4f shell of trivalent Ce, Eu or Yb, the gap in r²SCAN+U usually opens at the 4f levels, and was 4 to 8 times too narrow in our tests on five oxides.", "r²SCAN+U can choose the wrong magnetic order, or give one to a crystal that really has none."], "caution": "Some of these results are doubtful; see the notes after them.", "values": {"sites": {"Rb1": {"Vzz_1e21_V_per_m2": 9.61, "asymmetry": 0.7, "Vzz_axis": "at 80° to its shortest bond (to O)", "isotope": "87Rb", "quadrupole_coupling_size_MHz": 31.0, "highest_NQR_line_MHz": 16.7}, "Rb2": {"Vzz_1e21_V_per_m2": -3.65, "asymmetry": 0.97, "Vzz_axis": "at 78° to its shortest bond (to O)", "isotope": "87Rb", "quadrupole_coupling_size_MHz": 11.8, "highest_NQR_line_MHz": 6.75}, "Rb3": {"Vzz_1e21_V_per_m2": 3.0, "asymmetry": 0.47, "Vzz_axis": "at 84° to its shortest bond (to O)", "isotope": "87Rb", "quadrupole_coupling_size_MHz": 9.69, "highest_NQR_line_MHz": 5.02}, "Rb4": {"Vzz_1e21_V_per_m2": 6.11, "asymmetry": 0.67, "Vzz_axis": "at 86° to its shortest bond (to O)", "isotope": "87Rb", "quadrupole_coupling_size_MHz": 19.7, "highest_NQR_line_MHz": 10.6}, "Eu": {"Vzz_1e21_V_per_m2": null}, "Fe1": {"Vzz_1e21_V_per_m2": -5.22, "asymmetry": 0.39}, "Fe2": {"Vzz_1e21_V_per_m2": 2.97, "asymmetry": 0.29}, "Fe3": {"Vzz_1e21_V_per_m2": 4.43, "asymmetry": 0.33}, "P1": {"Vzz_1e21_V_per_m2": 1.37, "asymmetry": 0.6}, "P2": {"Vzz_1e21_V_per_m2": 1.11, "asymmetry": 0.18}, "P3": {"Vzz_1e21_V_per_m2": -1.08, "asymmetry": 0.94}, "P4": {"Vzz_1e21_V_per_m2": -0.94, "asymmetry": 0.95}, "O1": {"Vzz_1e21_V_per_m2": 8.32, "asymmetry": 0.16, "isotope": "17O", "quadrupole_coupling_size_MHz": 5.15, "highest_NQR_line_MHz": 1.54}, "O2": {"Vzz_1e21_V_per_m2": 9.37, "asymmetry": 0.25, "isotope": "17O", "quadrupole_coupling_size_MHz": 5.8, "highest_NQR_line_MHz": 1.72}, "O3": {"Vzz_1e21_V_per_m2": 8.94, "asymmetry": 0.14, "isotope": "17O", "quadrupole_coupling_size_MHz": 5.53, "highest_NQR_line_MHz": 1.65}, "O4": {"Vzz_1e21_V_per_m2": 9.02, "asymmetry": 0.2, "isotope": "17O", "quadrupole_coupling_size_MHz": 5.58, "highest_NQR_line_MHz": 1.66}, "O5": {"Vzz_1e21_V_per_m2": 8.05, "asymmetry": 0.21, "isotope": "17O", "quadrupole_coupling_size_MHz": 4.98, "highest_NQR_line_MHz": 1.48}, "O6": {"Vzz_1e21_V_per_m2": 8.08, "asymmetry": 0.14, "isotope": "17O", "quadrupole_coupling_size_MHz": 5.0, "highest_NQR_line_MHz": 1.5}, "O7": {"Vzz_1e21_V_per_m2": 8.45, "asymmetry": 0.3, "isotope": "17O", "quadrupole_coupling_size_MHz": 5.23, "highest_NQR_line_MHz": 1.54}, "O8": {"Vzz_1e21_V_per_m2": 8.38, "asymmetry": 0.41, "isotope": "17O", "quadrupole_coupling_size_MHz": 5.19, "highest_NQR_line_MHz": 1.51}, "O9": {"Vzz_1e21_V_per_m2": 9.59, "asymmetry": 0.27, "isotope": "17O", "quadrupole_coupling_size_MHz": 5.94, "highest_NQR_line_MHz": 1.76}, "O10": {"Vzz_1e21_V_per_m2": 8.05, "asymmetry": 0.49, "isotope": "17O", "quadrupole_coupling_size_MHz": 4.98, "highest_NQR_line_MHz": 1.43}, "O11": {"Vzz_1e21_V_per_m2": 8.23, "asymmetry": 0.47, "isotope": "17O", "quadrupole_coupling_size_MHz": 5.1, "highest_NQR_line_MHz": 1.47}, "O12": {"Vzz_1e21_V_per_m2": 9.01, "asymmetry": 0.64, "isotope": "17O", "quadrupole_coupling_size_MHz": 5.58, "highest_NQR_line_MHz": 1.57}, "O13": {"Vzz_1e21_V_per_m2": 9.42, "asymmetry": 0.32, "isotope": "17O", "quadrupole_coupling_size_MHz": 5.83, "highest_NQR_line_MHz": 1.72}, "O14": {"Vzz_1e21_V_per_m2": 8.87, "asymmetry": 0.21, "isotope": "17O", "quadrupole_coupling_size_MHz": 5.49, "highest_NQR_line_MHz": 1.63}, "O15": {"Vzz_1e21_V_per_m2": 9.95, "asymmetry": 0.17, "isotope": "17O", "quadrupole_coupling_size_MHz": 6.16, "highest_NQR_line_MHz": 1.84}, "O16": {"Vzz_1e21_V_per_m2": -4.85, "asymmetry": 0.82, "isotope": "17O", "quadrupole_coupling_size_MHz": 3.0, "highest_NQR_line_MHz": 0.817}, "O17": {"Vzz_1e21_V_per_m2": 9.01, "asymmetry": 0.5, "isotope": "17O", "quadrupole_coupling_size_MHz": 5.57, "highest_NQR_line_MHz": 1.6}}}, "structure": {"cell": {"a": 9.324, "b": 9.93, "c": 10.029, "alpha": 92.02, "beta": 93.95, "gamma": 116.08}, "sites": [["Rb", "1a", 0, 0, 0], ["Rb", "2i", 0.126, 0.975, 0.3754], ["Rb", "2i", 0.1823, 0.4398, 0.9064], ["Rb", "2i", 0.4257, 0.791, 0.6587], ["Eu", "1g", 0, 0.5, 0.5], ["Fe", "2i", 0.3353, 0.0933, 0.7551], ["Fe", "2i", 0.3418, 0.4222, 0.2774], ["Fe", "2i", 0.3452, 0.8937, 0.0337], ["P", "2i", 0.0589, 0.7573, 0.783], ["P", "2i", 0.2902, 0.3307, 0.5704], ["P", "2i", 0.3045, 0.7338, 0.3075], ["P", "2i", 0.4107, 0.2321, 0.0387], ["O", "2i", 0.08, 0.6288, 0.712], ["O", "2i", 0.1166, 0.2704, 0.218], ["O", "2i", 0.1265, 0.7828, 0.9316], ["O", "2i", 0.1471, 0.9032, 0.7092], ["O", "2i", 0.165, 0.3914, 0.5547], ["O", "2i", 0.2075, 0.7141, 0.4287], ["O", "2i", 0.2155, 0.1751, 0.6283], ["O", "2i", 0.2424, 0.8053, 0.199], ["O", "2i", 0.2834, 0.5801, 0.2497], ["O", "2i", 0.3175, 0.2189, 0.9004], ["O", "2i", 0.3215, 0.086, 0.1085], ["O", "2i", 0.339, 0.3058, 0.4297], ["O", "2i", 0.4122, 0.3672, 0.1195], ["O", "2i", 0.413, 0.7332, 0.9724], ["O", "2i", 0.4335, 0.4407, 0.6632], ["O", "2i", 0.432, 0.0071, 0.8765], ["O", "2i", 0.4834, 0.8379, 0.3551]], "relaxed_in": "r²SCAN+U (U = 2.5 eV on Fe)", "starting_structure": "a calculated one from the Materials Project"}, "ground_state": {"method": "r²SCAN+U", "program": "dft", "energy_above_hull_meV_per_atom": 0, "magnetic_order": "ferrimagnetic", "kind_of_order_is_decided_in_this_method": false}, "notes_on_the_results": {"notes": ["In 10²¹ V/m², Vzz comes out as +8.7 (asymmetry 0.79) at Eu. That isn't given as a value, since the f shell isn't half full, and this calculation can't be relied on for which of its orbitals are filled.", "Where the asymmetry is near 1, Vzz's sign and axis say little.", "The remaining notes are on the crystal's structure and ground state.", "Its Eu has a moment of about 6 μB, which marks it as trivalent, or nearly so. The real trivalent ion has no moment in its ground state, since its orbital moment, which is left out here, cancels its spin. r²SCAN+U also puts its one empty majority-spin 4f level at or just above the Fermi level, which closes any real gap or makes it far too narrow.", "The magnetic order is undecided, since the lowest states are too close to rank with confidence.", "The electrons with a U may settle in several states, and this is the lowest that a search found in this cell."]}, "run_times": {"this_property": ["r²SCAN+U single point with electric field gradients (56 atoms, 48 k-points, spin-polarised): 6.2 min on 16 vCPUs (AMD EPYC)."]}}